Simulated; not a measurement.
{"formula": "Ca2ScZrSb4", "space_group": "P2/m", "property": "orbital make-up of the electronic states", "method": {"name": "r²SCAN+rVV10, with Löwdin's projections of the states", "program": "our DFT code", "known_error": "In our tests on 61 crystals, our DFT code and VASP agreed within 0.05 eV on a centre and 1 point on a share nine times in ten, but another choice of orbitals often changes a share by 10 to 60% of itself, and typically moves a centre by 0.1 eV, or by 0.3 for an early metal's d and 0.7 for a metal's p."}, "notes": ["Our DFT code projects the states on free atoms' orbitals, made orthogonal by Löwdin's method, and our own script averages over energy, so counts and shares are approximate.", "A shell's centre is the mean energy of the middle 80% of its filled states, over all its element's atoms, and its marks are the means around their 10% and 90% points. Its count includes its share of the bonds, so a formally empty shell has one too.", "Energies are from the Fermi level, and states are counted down to −17 eV. A shell may have gaps between its marks, so its centre is a mean and needn't be a level. Weight in a distant band can pull a mark far out, and the centre too.", "Densities of states are of both spins, and are converged to about 5%, except beside narrow peaks and in dips. Those at the Fermi level are averaged over about 0.1 eV, so beside a steep edge they take in its tail.", "The rest of the states lies in shells that aren't named, such as most elements' outer s, or in no orbital, as between the atoms. Most metals' empty p shells aren't projected on, so their neighbours' counts and shares take in part of that weight.", "The empty d shell of Ca is projected on for the shares, and not for the counts.", "The d shells of Ca and Sc are wide enough to take in part of the neighbours' states, so their weight in the filled states and at the Fermi level can be too high.", "These states are calculated without spin–orbit coupling, which would split Sb 5p."], "structure": {"cell": {"a": 7.326, "b": 4.226, "c": 7.668, "beta": 108.51}, "sites": [["Ca", "1a", 0, 0, 0], ["Ca", "1e", 0.5, 0.5, 0], ["Sc", "1f", 0, 0.5, 0.5], ["Zr", "1g", 0.5, 0, 0.5], ["Sb", "2m", 0.2429, 0, 0.7254], ["Sb", "2n", 0.2588, 0.5, 0.2743]], "relaxed_in": "r²SCAN+rVV10", "starting_structure": "a calculated one from the Alexandria database"}, "values": {"filled_shells": {"Sc 3d": {"electrons_per_atom": 1.8, "centre_eV": -1.52, "lower_mark_eV": null, "upper_mark_eV": -0.6}, "Zr 4d": {"electrons_per_atom": 2.8, "centre_eV": -2.06, "lower_mark_eV": null, "upper_mark_eV": -0.8}, "Sb 5s": {"electrons_per_atom": 1.7, "centre_eV": -8.67, "lower_mark_eV": -9.4, "upper_mark_eV": -7.3}, "Sb 5p": {"electrons_per_atom": 4.2, "centre_eV": -1.78, "lower_mark_eV": -3.2, "upper_mark_eV": -0.5}}, "states_at_the_fermi_level_per_eV_per_atom": 0.27, "mean_states_per_eV_per_atom_in_ranges_from_the_fermi_level": {"−1.5 to 0 eV": 0.84, "−0.3 to 0 eV": 0.36, "0 to 0.3 eV": 0.22, "0 to 1.5 eV": 0.27}, "shares_at_the_fermi_level_percent": {"Sb 5p": 65, "Ca 3d": 12, "Zr 4d": 11, "Sc 3d": 8, "Sb 5s": 1, "the rest": 3}, "states_at_the_fermi_level_per_eV_per_atom_of_its_element": {"Ca 3d": 0.13, "Sc 3d": 0.18, "Zr 4d": 0.23, "Sb 5s": 0.004, "Sb 5p": 0.35}}, "ground_state": {"method": "r²SCAN+rVV10", "program": "our DFT code", "energy_above_hull_meV_per_atom": 25, "magnetic_order": "none"}, "notes_on_the_results": {"notes": ["Part of Sc 3d lies far down, among the s bands, which pull its lower mark down to −5.7 eV, so that isn't given as a value.", "Part of Zr 4d lies far down, among the s bands, which pull its lower mark down to −6.1 eV, so that isn't given as a value.", "Within 1.5 eV of the Fermi level the density of states, per eV and atom and averaged over about 0.1 eV, is highest (1.16) at the lower end of that range. Within 1.5 eV of the Fermi level it is lowest (0.14) at +0.60 eV."]}, "run_times": {"this_property": ["Our DFT code, r²SCAN+rVV10 single point with density of states, 2 runs (8 atoms, 225 k-points, 1,440-point k-mesh for the density of states): 36 to 40 s each on 16 vCPUs (AMD EPYC).", "Of these, the runs added for the analysis of the shells (methods run: r²SCAN+rVV10) used 9.6 vCPU-minutes.", "Of these, the runs added for the analysis of the Fermi level (methods run: r²SCAN+rVV10) used 11 vCPU-minutes.", "A calculation may also rest on runs that weren't added for it."]}}